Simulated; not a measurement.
{"material": "amorphous SiO₂/largely crystalline HfO₂ with an oxide layer of 75% Zr and 25% Y", "family": "dipole layers between amorphous silica and largely crystalline hafnia", "design": {"dopant": "Y", "codopant": "Zr", "share": 75}, "added_cations_1e14_per_cm2": {"Y": 1.81, "Zr": 5.44}, "method": "Learned potentials made this structure. NEP89 quenched the two films, and PET-MAD relaxed them, and then, with every mass set to 25 u, melted the middle of the stack at 5000 K, held it at 3200 K for 4.5 ps, cooled it to 1400 K in 9 ps and then to 100 K, and relaxed it. r²SCAN at 500 eV (PAW, Γ point, dipole correction) then relaxed it for up to 12 steps, towards 0.12 eV/Å. Atoms tagged 0 stayed where the potentials put them, and those tagged 2 moved as one body. The undoped stacks' and crystalline oxides' values were calculated beforehand in the DFT code, with the same PAW files. A threshold shift is the vacuum step of a blank, which is the same stack with a layer of HfO₂, less this stack's.", "check_against_measurements": "This method missed its check: for six elements, differences between mean shifts were 0.32 V off, where 0.25 was allowed and predicting no change gives 0.44. That supports a large change's direction, and not its size. The other quantities are unchecked. Measured with Y alone, in other stacks: −0.14 V for 0.1 nm of its oxide, and −0.22 V for 0.7 nm (Zheng et al., IEEE Transactions on Electron Devices, 2022). No measured shift was compared for Zr.", "limits": "There is no silicon channel, gate metal or fixed charge, and the layer was put at the interface by hand. The potentials have no explicit long-range electrostatics. PET-MAD's energies favour large dipoles more than r²SCAN's do, so it probably exaggerates differences between layers. The slab's free faces can set its gap. The melt's height is fixed by an assumed volume for each oxide, which the added thickness mostly repeats.", "note": "This is one small glass. Its step scatters from glass to glass by 0.6 to 1.2 V, depending on the layer, so only the mean of many is a prediction. A state's shares are as the DFT code divides it among the atoms, and another division would give other shares.", "zero_of_the_shifts": "The blank only adds HfO₂ to HfO₂, which should shift nothing, yet its vacuum step lies 0.26 ± 0.05 V from that of the stack with no layer, for an unknown cause. So the zero of these shifts is unsure by about that much, and those from the blank were mostly more negative than the measured ones. This layer's mean shift is negative from the blank and positive from the stack with no layer, so the calculation doesn't show which way it moves a threshold.", "threshold_shift_of_all_cells_V": {"mean": -0.12, "standard_error": 0.061, "cells": 127, "mean_from_the_stack_with_no_layer": 0.141}, "r2SCAN": {"vacuum_step_hafnia_less_silica_eV": -0.31, "slab_gap_eV": 3.745, "highest_filled_state_shares": {"O": 0.96, "Si": 0.0, "Hf": 0.04, "Zr": 0.0, "Y": 0.0}, "lowest_empty_state_shares": {"O": 0.36, "Si": 0.01, "Hf": 0.08, "Zr": 0.54, "Y": 0.0}, "threshold_shift_V": -1.282, "largest_force_left_eV_per_angstrom": 0.091, "dopants": {"Y": {"effective_coordination_number": 6.44, "oxygen_bond_angstrom": 2.316, "share_of_its_oxygens_on_Si": 0.08, "share_of_its_oxygens_on_Hf": 0.83}, "Zr": {"effective_coordination_number": 4.52, "oxygen_bond_angstrom": 2.038, "share_of_its_oxygens_on_Si": 0.46, "share_of_its_oxygens_on_Hf": 0.54}}, "Si_O_Si_bridges": 42, "oxygens_on_one_Si": 12, "O_O_bonds": 0}, "structure_from_the_learned_potentials": {"cell_angstrom": [10.5, 10.5, 29.0], "elements": "O O O Si O Si O Si O O O Si Si O Si O Si O O Si O O O Si Si O O O Si Si O Si O Si O Si O Si O Si O O Si O Si O O O O Si O O O O O O O O O O Si O Si O Si O O O O O Si O O O O O Hf O Hf Hf Hf Hf O O O O Hf O O Hf O O Hf O O Hf O O Hf O O O Hf O O O O Hf O Hf Hf O O O Hf O Hf O Hf O Hf O O Hf O O O O O O O O O O Hf Hf O Hf O Hf O O Hf O Zr O O O O O O O Zr O Zr O Zr O Y Y O O Zr O Zr O O", "tags": "00010110010111000001011011011100011010101001101101001010110000110101000111112111221121212222221222112111212122122211121211122221211211212212211211111111111111111111111", "positions_angstrom": [[5.747, 2.725, 7.523], [1.735, 3.892, 5.555], [0.318, 4.396, 7.701], [6.512, 2.839, 8.996], [6.294, 5.914, 7.384], [4.832, 2.742, 11.547], [1.305, 3.869, 10.067], [0.259, 4.372, 6.074], [9.318, 0.576, 5.293], [8.287, 1.433, 12.177], [5.131, 6.697, 5.288], [9.686, 8.707, 11.166], [0.468, 4.952, 9.21], [0.207, 9.225, 12.318], [8.843, 1.992, 5.953], [10.344, 5.91, 5.671], [7.461, 5.685, 8.486], [9.013, 8.357, 5.933], [1.593, 8.544, 7.657], [4.553, 10.16, 11.399], [6.5, 4.325, 5.332], [5.145, 9.265, 10.146], [5.025, 8.068, 15.8], [5.953, 2.95, 5.934], [1.423, 7.916, 9.122], [2.96, 10.478, 11.347], [3.918, 0.04, 8.52], [9.637, 5.211, 10.1], [8.503, 5.948, 11.001], [4.098, 8.936, 8.921], [9.634, 3.344, 5.463], [9.035, 6.769, 6.135], [1.346, 0.962, 8.326], [1.716, 3.486, 11.573], [5.208, 1.166, 11.653], [6.416, 5.857, 5.754], [1.93, 5.064, 16.299], [2.049, 9.017, 6.174], [7.281, 1.517, 9.63], [10.226, 0.905, 8.356], [7.324, 6.374, 9.94], [4.352, 7.884, 7.626], [3.193, 3.701, 6.283], [1.305, 6.321, 9.096], [8.463, 1.174, 13.819], [0.735, 9.336, 5.317], [2.855, 8.294, 9.767], [4.156, 5.292, 14.773], [9.304, 1.963, 7.522], [4.549, 3.752, 14.501], [8.743, 6.346, 7.708], [9.842, 10.011, 7.63], [8.594, 2.73, 14.433], [4.4, 3.028, 5.37], [0.132, 8.541, 9.854], [3.531, 5.275, 6.764], [5.492, 3.301, 10.186], [3.27, 3.025, 11.503], [7.236, 1.981, 5.618], [2.794, 10.474, 6.282], [9.833, 9.723, 6.029], [7.792, 6.409, 5.18], [8.38, 0.841, 10.654], [8.425, 9.713, 10.846], [3.943, 6.858, 6.39], [9.83, 1.098, 9.925], [7.516, 4.09, 8.803], [9.09, 7.296, 11.654], [2.828, 7.73, 5.577], [3.059, 2.506, 7.405], [2.815, 0.906, 7.635], [5.343, 3.591, 12.941], [2.171, 5.575, 19.872], [3.603, 7.986, 17.928], [8.619, 1.201, 16.627], [9.268, 7.968, 20.158], [0.461, 5.619, 23.39], [3.46, 2.713, 17.67], [1.748, 9.206, 18.597], [0.343, 1.82, 19.741], [2.212, 8.284, 22.285], [7.46, 5.62, 23.39], [0.688, 2.425, 17.834], [2.065, 10.366, 14.252], [7.462, 6.872, 21.806], [10.03, 4.685, 15.443], [9.21, 8.283, 22.288], [5.987, 0.738, 18.228], [7.459, 4.148, 22.002], [5.707, 3.032, 22.292], [0.46, 9.399, 22.002], [9.209, 4.472, 23.817], [7.462, 0.368, 23.396], [7.458, 1.622, 21.814], [9.148, 2.805, 20.111], [0.46, 0.367, 23.396], [5.715, 9.721, 23.817], [2.21, 4.47, 23.82], [5.086, 9.415, 17.629], [3.361, 10.49, 18.321], [7.463, 9.401, 21.999], [6.2, 5.632, 19.332], [7.476, 7.192, 19.477], [8.682, 6.558, 17.58], [5.705, 1.664, 23.768], [7.383, 8.637, 14.53], [2.208, 6.912, 23.758], [7.444, 3.996, 19.487], [5.71, 6.915, 23.76], [3.959, 5.62, 23.388], [9.664, 2.892, 16.594], [3.957, 4.147, 22.0], [9.208, 9.719, 23.82], [9.212, 1.662, 23.768], [0.083, 6.346, 19.805], [5.817, 3.028, 20.155], [3.492, 6.63, 16.208], [2.208, 1.66, 23.771], [2.211, 4.21, 18.337], [5.708, 4.474, 23.814], [0.085, 6.322, 16.645], [0.529, 10.435, 19.458], [5.582, 8.104, 20.04], [2.208, 3.03, 22.295], [0.46, 6.872, 21.805], [3.96, 6.872, 21.805], [2.213, 9.718, 23.815], [7.716, 3.372, 17.551], [9.213, 6.913, 23.762], [7.209, 5.723, 15.063], [2.14, 2.792, 20.054], [0.46, 1.62, 21.813], [2.428, 8.176, 20.198], [4.893, 9.305, 12.712], [9.208, 3.032, 22.294], [3.934, 6.76, 19.643], [3.957, 1.621, 21.813], [5.713, 8.284, 22.286], [6.849, 8.369, 17.732], [3.962, 0.367, 23.395], [3.965, 9.4, 22.002], [0.721, 7.488, 18.199], [7.616, 7.398, 16.06], [0.46, 4.147, 22.003], [1.372, 4.048, 14.605], [4.918, 0.216, 15.996], [6.998, 0.775, 14.465], [0.233, 4.907, 18.227], [3.219, 2.849, 14.611], [0.752, 2.347, 15.329], [0.906, 2.218, 12.183], [7.965, 4.987, 12.176], [5.729, 9.558, 14.439], [5.858, 3.244, 15.326], [1.412, 0.328, 12.468], [1.519, 4.646, 12.69], [6.721, 1.682, 16.599], [8.762, 5.48, 19.97], [4.241, 1.714, 19.483], [2.573, 1.24, 16.272], [1.725, 7.505, 15.595], [9.73, 0.243, 14.162], [0.468, 9.254, 15.073], [9.604, 7.785, 15.537], [7.356, 4.25, 13.898], [1.106, 10.031, 16.725], [3.796, 5.532, 17.915]]}, "structure_after_r2SCAN": {"cell_angstrom": [10.5, 10.5, 29.0], "elements": "O O O Si O Si O Si O O O Si Si O Si O Si O O Si O O O Si Si O O O Si Si O Si O Si O Si O Si O Si O O Si O Si O O O O Si O O O O O O O O O O Si O Si O Si O O O O O Si O O O O O Hf O Hf Hf Hf Hf O O O O Hf O O Hf O O Hf O O Hf O O Hf O O O Hf O O O O Hf O Hf Hf O O O Hf O Hf O Hf O Hf O O Hf O O O O O O O O O O Hf Hf O Hf O Hf O O Hf O Zr O O O O O O O Zr O Zr O Zr O Y Y O O Zr O Zr O O", "tags": "00010110010111000001011011011100011010101001101101001010110000110101000111112111221121212222221222112111212122122211121211122221211211212212211211111111111111111111111", "positions_angstrom": [[5.747, 2.725, 7.523], [1.735, 3.892, 5.555], [0.318, 4.396, 7.701], [6.553, 2.807, 8.967], [6.294, 5.914, 7.384], [4.863, 2.659, 11.485], [1.353, 3.828, 9.966], [0.259, 4.372, 6.074], [9.318, 0.576, 5.293], [8.228, 1.445, 12.086], [5.131, 6.697, 5.288], [9.72, 8.646, 11.166], [0.508, 4.955, 9.19], [0.318, 9.146, 12.252], [8.843, 1.992, 5.953], [10.344, 5.91, 5.671], [7.461, 5.685, 8.486], [9.013, 8.357, 5.933], [1.593, 8.544, 7.657], [4.422, 10.141, 11.353], [6.5, 4.325, 5.332], [5.122, 9.252, 10.138], [5.15, 7.928, 15.605], [5.953, 2.95, 5.934], [1.431, 7.892, 9.115], [2.862, 10.58, 11.193], [3.918, 0.04, 8.52], [9.691, 5.228, 10.075], [8.534, 5.917, 10.987], [4.089, 8.931, 8.914], [9.634, 3.344, 5.463], [9.035, 6.769, 6.135], [1.346, 0.962, 8.326], [1.838, 3.58, 11.471], [5.205, 1.078, 11.626], [6.416, 5.857, 5.754], [1.931, 4.992, 15.96], [2.049, 9.017, 6.174], [7.32, 1.453, 9.531], [10.226, 0.905, 8.356], [7.352, 6.373, 9.937], [4.352, 7.884, 7.626], [3.193, 3.701, 6.283], [1.376, 6.298, 9.05], [8.478, 1.097, 13.706], [0.735, 9.336, 5.317], [2.849, 8.29, 9.764], [4.311, 5.225, 14.596], [9.304, 1.963, 7.522], [4.586, 3.663, 14.371], [8.743, 6.346, 7.708], [9.842, 10.011, 7.63], [8.614, 2.621, 14.358], [4.4, 3.028, 5.37], [0.101, 8.461, 9.811], [3.531, 5.275, 6.764], [5.54, 3.226, 10.147], [3.309, 2.936, 11.355], [7.236, 1.981, 5.618], [2.794, 10.474, 6.282], [9.833, 9.723, 6.029], [7.792, 6.409, 5.18], [8.378, 0.796, 10.607], [8.476, 9.678, 10.84], [3.943, 6.858, 6.39], [9.86, 1.076, 9.936], [7.516, 4.09, 8.803], [9.113, 7.251, 11.68], [2.828, 7.73, 5.577], [3.059, 2.506, 7.405], [2.815, 0.906, 7.635], [5.384, 3.508, 12.825], [2.136, 5.489, 19.517], [3.554, 7.915, 17.587], [8.701, 1.149, 16.537], [9.298, 7.922, 19.793], [0.451, 5.59, 23.035], [3.503, 2.668, 17.372], [1.714, 9.139, 18.263], [0.326, 1.732, 19.417], [2.202, 8.254, 21.93], [7.45, 5.591, 23.035], [0.798, 2.324, 17.542], [2.101, 10.425, 13.999], [7.451, 6.843, 21.451], [10.005, 4.635, 15.074], [9.2, 8.254, 21.933], [5.998, 0.649, 18.065], [7.448, 4.119, 21.647], [5.697, 3.003, 21.937], [0.449, 9.369, 21.647], [9.198, 4.443, 23.462], [7.451, 0.338, 23.041], [7.448, 1.592, 21.459], [9.152, 2.767, 19.743], [0.45, 0.338, 23.041], [5.704, 9.691, 23.462], [2.2, 4.441, 23.465], [5.126, 9.306, 17.52], [3.332, 10.419, 18.09], [7.453, 9.372, 21.644], [6.211, 5.64, 19.008], [7.525, 7.174, 19.096], [8.674, 6.509, 17.252], [5.695, 1.635, 23.413], [7.343, 8.528, 14.129], [2.198, 6.883, 23.403], [7.428, 3.978, 19.179], [5.7, 6.886, 23.405], [3.949, 5.59, 23.033], [9.698, 2.873, 16.396], [3.946, 4.117, 21.645], [9.198, 9.69, 23.465], [9.201, 1.633, 23.413], [0.091, 6.268, 19.47], [5.791, 3.02, 19.814], [3.511, 6.542, 15.922], [2.197, 1.631, 23.416], [2.193, 4.112, 17.993], [5.697, 4.445, 23.459], [0.05, 6.251, 16.301], [0.478, 10.352, 19.109], [5.519, 8.149, 19.565], [2.198, 3.0, 21.94], [0.45, 6.842, 21.45], [3.95, 6.843, 21.45], [2.202, 9.688, 23.46], [7.707, 3.339, 17.27], [9.202, 6.884, 23.407], [7.226, 5.645, 14.907], [2.124, 2.737, 19.733], [0.45, 1.59, 21.458], [2.386, 8.093, 19.855], [4.611, 9.243, 12.658], [9.198, 3.003, 21.939], [3.898, 6.695, 19.3], [3.947, 1.592, 21.458], [5.703, 8.254, 21.931], [6.981, 8.435, 17.417], [3.952, 0.338, 23.04], [3.954, 9.37, 21.646], [0.744, 7.366, 17.844], [7.598, 7.402, 15.742], [0.45, 4.118, 21.648], [1.325, 3.943, 14.283], [4.945, 0.097, 15.838], [7.055, 0.644, 14.375], [0.168, 4.767, 17.827], [3.231, 2.807, 14.408], [0.737, 2.277, 15.106], [0.952, 2.464, 12.279], [8.018, 4.877, 12.085], [5.692, 9.475, 14.261], [5.88, 3.11, 15.181], [1.319, 0.456, 12.35], [1.764, 4.821, 12.487], [6.778, 1.568, 16.453], [8.774, 5.445, 19.634], [4.222, 1.663, 19.19], [2.561, 1.172, 16.036], [1.738, 7.409, 15.202], [9.796, 0.215, 13.884], [0.563, 9.083, 14.727], [9.599, 7.774, 15.235], [7.397, 4.149, 13.811], [1.159, 9.898, 16.387], [3.801, 5.451, 17.605]]}, "run_times": ["melt and quench of 2 cells with the learned potential PET-MAD, 64 runs (167 atoms): 2,131 to 6,857 s each on 4 vCPUs (AMD EPYC, Intel Xeon).", "r²SCAN relaxation, 127 runs (167 atoms): 118 to 1,053 s each on 16 vCPUs (AMD EPYC, Intel Xeon).", "HSE06 single point, 4 runs (167 atoms): 379 to 1,100 s each on 16 vCPUs (AMD EPYC)."]}